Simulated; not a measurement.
{"formula": "Ni2FeAl", "space_group": "I4/mmm", "property": "magnetic moments under pressure", "method": {"name": "r²SCAN, from cells of slightly less and more volume with the shape and atoms relaxed, at 0 K", "program": "dft", "known_error": "In our tests of r²SCAN on three strongly magnetic metals, the net moment's fall with pressure was within 12% of the measured one in two of them, but three times too small in YFe₂, and in 29 crystals whose d ln m/d ln V was 1 or more, another meta-GGA found no magnetic order in half, and typically differed by a factor of two in the rest."}, "notes": ["The remaining notes are on the crystal's structure and ground state.", "r²SCAN puts the magnetic metals Cr, Fe and Co too low in energy beside many of their compounds, so one that has been made can seem unstable, most of all where that element is among its competing phases.", "r²SCAN can give a metal moments that are too large, or that the real one lacks, and can choose the wrong order."], "caution": "The crystal's structure or ground state is in some doubt; see the notes after the results.", "values": {"log_moment_slope_with_log_volume": 0.78, "hydrostatic_bulk_modulus_GPa": 180}, "structure": {"cell": {"a": 3.884, "c": 6.16}, "sites": [["Ni", "4d", 0, 0.5, 0.25], ["Fe", "2a", 0, 0, 0], ["Al", "2b", 0, 0, 0.5]], "relaxed_in": "r²SCAN", "starting_structure": "a calculated one from the Alexandria database"}, "ground_state": {"method": "r²SCAN", "program": "dft", "energy_above_hull_meV_per_atom": 48, "magnetic_order": "ferromagnetic"}, "notes_on_the_results": {"notes": ["With 2% less and more volume (steps of 0.02 in ln V), and the shape and atoms relaxed, in the same magnetic order, the pressure changes by +3.77 and −3.44 GPa, which is a bulk modulus of 180 GPa. Each 1% of volume changes a by 0.27% and c by 0.45%.", "The integral of the spin density's size, which is 1.12 μB per atom, changes by −1.55% when squeezed and by +1.59% when stretched, so d ln m/d ln V is 0.78. The net moment changes by −0.057 and +0.059 μB per formula unit.", "The remaining notes are on the crystal's structure and ground state.", "The crystal's relaxation moved far from the starting structure."]}, "run_times": {"this_property": ["r²SCAN relaxation in a fixed cell, 5 runs (4 atoms, 17×17×17 k-mesh, spin-polarised, 1 step): 9 to 31 s each on 16 vCPUs (Intel Xeon), summing to 81 s."]}}